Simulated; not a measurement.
{"formula": "YUPu2N4", "space_group": "P2/m", "property": "magnetic ground state among collinear orders", "method": {"name": "r²SCAN", "program": "dft", "known_error": "On compounds of Ce, Yb and the actinides in our tests, it told rightly whether a magnet has a net moment or is an antiferromagnet in 29 of 41, and gave moments to 30 of 43 that have no magnetic order."}, "notes": ["The moments are spins alone, and a site's is that within a sphere whose radius is about 0.4 of its atom's shortest bond.", "A label such as Pu1 counts that element's sites, in the structure's order.", "The values with spin–orbit coupling rest on a further run, with no atom moved and the spins started along c. All the others leave it out. A small change in an actinide's spin doesn't show that the coupling matters little.", "The polarisation is averaged over about 0.1 eV.", "A partly filled 5f shell has several states in r²SCAN, and a calculation can end in one that is up to 0.1 eV per atom above the lowest, with another gap and another ranking of the magnetic orders. In our tests, r²SCAN's volumes for metals with moments on uranium, plutonium or americium ran from 6% too small to 15% too large. In our tests against measurement, r²SCAN bound U₂N₃ too strongly, by 0.12 to 0.15 eV per atom, though it had UN's formation energy right.", "The moments on uranium and plutonium are the spins alone, without the orbital moment, which opposes the spin and is usually as large or larger. The real moments on uranium and plutonium, and their order, may be quite different, and in many such metals they vanish. With five 5f electrons plutonium's real moment is about 1 μB at most, and with six it is zero, so a larger spin here doesn't mean a larger real moment.", "r²SCAN can give a metal moments that are too large, or that the real one lacks, and can choose the wrong order."], "caution": "Some of these results are doubtful; see the notes after them.", "values": {"magnetic_order": "ferromagnetic", "kind_of_order_is_decided_in_this_method": false, "net_moment_μB_per_formula_unit": 10.32, "magnetisation_T": 1.0, "site_moments_μB": {"Y": 0.04, "U": -0.45, "Pu1": 4.69, "Pu2": 4.41, "N1": -0.07, "N2": -0.08}, "spin_polarisation_at_fermi_level_percent": 39, "with_spin_orbit": {"sizes_of_spin_moments_μB": {"U": 0.31, "Pu": {"from": 4.18, "to": 4.46}}, "net_spin_moment_μB_per_formula_unit": 9.94}, "without_it_on_the_same_k_points": {"sizes_of_spin_moments_μB": {"U": 0.44, "Pu": {"from": 4.42, "to": 4.7}}, "net_spin_moment_μB_per_formula_unit": 10.36}, "list_of_orders": [{"order": "parallel spins", "energy_meV_per_magnetic_atom": 0}, {"order": "spins opposed in half of the Pu1–Pu2 pairs at 3.46 Å, none of the Pu1–Pu1 pairs at 3.48 Å and none at 6.10 Å (0.6 μB on U)", "energy_meV_per_magnetic_atom": 55}, {"order": "spins opposed in half of the Pu1–Pu2 pairs at 3.46 Å, none of the Pu1–Pu1 pairs at 3.48 Å and all at 6.10 Å (0.7 μB on U)", "energy_meV_per_magnetic_atom": 55}, {"order": "spins opposed in all of the Pu1–Pu2 pairs at 3.46 Å, none of the Pu1–Pu1 pairs at 3.48 Å and none at 6.10 Å (0.7 μB on U)", "energy_meV_per_magnetic_atom": 124}]}, "structure": {"cell": {"a": 6.097, "b": 3.485, "c": 5.977, "beta": 108.93}, "sites": [["Y", "1a", 0, 0, 0], ["U", "1f", 0, 0.5, 0.5], ["Pu", "1e", 0.5, 0.5, 0], ["Pu", "1g", 0.5, 0, 0.5], ["N", "2m", 0.22, 0, 0.7282], ["N", "2n", 0.2264, 0.5, 0.2607]], "relaxed_in": "r²SCAN", "starting_structure": "a calculated one from the Alexandria database"}, "ground_state": {"method": "r²SCAN", "program": "dft", "energy_above_hull_meV_per_atom": 0}, "notes_on_the_results": {"notes": ["By their coarse meshes of k-points, the list's energies can be several meV off.", "The magnetic order is undecided, since the lowest states are too close to rank with confidence. One of them has a net moment of 0.9 μB per formula unit, and the values are for another. The pairs that N bridges at over 140° are Pu–N–U at 4.91 Å (178°) and 4.95 Å (174°), all opposed. The opposed moments on U are too small to count in the order's name, and over 0.5 μB they would make it ferrimagnetic.", "This is the lowest state found from 12 collinear starts. The list's distances and energies, per Pu, are from rougher runs with fewer k-points, on the structure relaxed from parallel spins. With the two compared states relaxed and with the full k-points, the best other state (spins opposed in none of the Pu1–Pu2 pairs at 3.46 Å, none of Pu1–Pu1 at 3.48 Å and all at 6.10 Å) lies 0.7 meV per Pu higher. The list leaves out further states, from +67 up.", "DFT can miss strong correlation in the 5f bands of uranium and plutonium, so the real states at the Fermi level may be quite different.", "Spin–orbit coupling takes the ground state's density of states at the Fermi level from 0.40 to 0.59 per eV per atom. So large a change may come from a sharp peak, and is then unreliable."]}}